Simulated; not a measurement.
{"formula": "Y2Ag2Te3S", "space_group": "Cm", "property": "Pockels effect", "method": {"name": "r²SCAN perturbation theory for χ⁽²⁾, the Raman tensors and the Born charges, and r²SCAN+rVV10 finite displacements for the vibrations at Γ, in a clamped cell at 0 K and at low optical frequency", "program": "The DFT code, with our own scripts for combining those by Veithen, Gonze and Ghosez's formula", "known_error": "In our tests on three crystals whose gaps in r²SCAN are under 1.5 eV, CdSe's r was 0.9 times the measured one, GaAs's 1.4 times, and CuCl's had the wrong sign."}, "notes": ["r is in Voigt's notation, with x along a, y along b and z normal to both. Symmetry gives the entries that aren't listed, and all change sign in the inverted crystal.", "Each largest value is over all polarisations of the light and directions of the field. The field's sense, which isn't given, is the one that makes r positive, and its parts' signs follow that.", "A field E changes the refractive index n by −n³rE/2.", "The electrons' and the ions' parts are given for the six largest entries only.", "The values leave out spin–orbit coupling.", "The remaining notes are on the crystal's structure and ground state.", "r²SCAN+rVV10 puts Cu's and Ag's filled d levels too high, so such a compound's gap is typically 0.6 to 1.1 eV too narrow, and can close."], "structure": {"cell": {"a": 9.534, "b": 10.272, "c": 4.444, "beta": 91.06}, "sites": [["Ag", "4b", 0, 0.2463, 0], ["Y", "2a", 0.2503, 0, 0.1701], ["Y", "2a", 0.7044, 0, 0.7439], ["Te", "2a", 0.9336, 0, 0.2515], ["Te", "4b", 0.247, 0.2061, 0.677], ["S", "2a", 0.5349, 0, 0.2274]], "relaxed_in": "r²SCAN+rVV10", "starting_structure": "a calculated one from the Open Quantum Materials Database"}, "values": {"largest_r_pm_per_V": 6.22, "largest_n3r_pm_per_V": 169, "largest_n3r_over_the_permittivity_along_the_field_pm_per_V": 9.49, "of_the_largest_r": {"light_polarised": "at θ = 12° from z and φ = 0° from x", "field": "at θ = 14° from z and φ = 0° from x", "electrons_part_pm_per_V": 3.42, "ions_part_pm_per_V": 2.81, "clamped_permittivity_along_the_field": 18.0, "vibrations_that_give_most": [{"frequency_cm-1": 142, "part_pm_per_V": 2.26, "kinetic_energy": "56% on Y and 42% on Te"}, {"frequency_cm-1": 48, "part_pm_per_V": 0.64, "kinetic_energy": "60% on Ag, 20% on Te and 18% on Y"}, {"frequency_cm-1": 229, "part_pm_per_V": -0.47, "kinetic_energy": "81% on S and 18% on Y"}]}, "r_pm_per_V": {"r33": -5.76, "r11": 4.48, "r42": -2.31, "r23": -2.1, "r31": -1.31, "r53": -1.18, "r51": -1.15, "r13": -0.84, "r62": 0.81, "r21": 0.03}, "electrons_parts_pm_per_V": {"r33": -3.17, "r11": 3.25, "r42": -0.86, "r23": -0.8, "r31": -0.71, "r53": -0.68}, "ions_parts_pm_per_V": {"r33": -2.59, "r11": 1.23, "r42": -1.45, "r23": -1.3, "r31": -0.6, "r53": -0.5}, "refractive_indices_for_light_polarised": {"along z": 3.004, "along a": 3.081, "along b": 3.118}}, "ground_state": {"method": "r²SCAN+rVV10", "program": "dft", "energy_above_hull_meV_per_atom": 49, "magnetic_order": "none"}, "notes_on_the_results": {"notes": ["The electrons' response keeps r²SCAN's own gap, which is about 0.8 eV on its k-mesh, though a mesh can miss the band edges. The cell is clamped, as above its acoustic resonances, so the part that a piezoelectric strain adds is left out.", "The product n³r is largest for about the same light and field as r.", "The ratio of n³r to the clamped permittivity along the field is largest for about the same light and field as r."]}, "run_times": {"this_property": ["r²SCAN DFPT Raman tensors and χ⁽²⁾ with their ground state (8 atoms, 80 k-points, 539-point k-mesh for the density and further k-points of its own for the field's response): 24 min on 16 vCPUs (Intel Xeon).", "r²SCAN+rVV10 finite-difference Γ-point phonons with their ground state (8 atoms, 120 k-points): 2.9 min on 16 vCPUs (Intel Xeon).", "r²SCAN DFPT permittivity and Born charges with their ground state (8 atoms, 120 k-points, 490-point k-mesh for the density and further k-points of its own for the field's response): 61 s on 16 vCPUs (AMD EPYC).", "Together these used 7.3 vCPU-hours."]}}